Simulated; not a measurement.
{"series": "Interstitial Cu at the dislocations of AlAs", "what_changes": "the dislocation", "about": "These values are gathered from the members' own records, and the series may have further members that aren't given here. A pair of members is compared in the methods that have both. The methods disagree on it if two put it in opposite orders, each by more than any stated margin, and it's otherwise too close to tell if one is within that margin. Signs are counted likewise. A percentage is null where the mean size is within the margin. Agreement between methods doesn't show that they're right.", "quantities": [{"quantity": "the binding energy at the best place found, with the Fermi level at mid-gap unless a note says otherwise, in eV (positive for attraction)", "methods_and_checks": ["Plane-wave PAW DFT, on periodic arrays of dislocations 1 to 4 nm apart. r²SCAN relaxed the structures, and the other methods are single points. This kind of calculation missed its small check against measurements. In Si, r²SCAN binds neutral O 44% and neutral B 90% more strongly than measured, and neutral Au 53% more weakly, though measurements average over sites. A weaker check of sites, mostly against images of nitride alloys, passed with 9 of 10: in eight cases in GaN, AlN and diamond (four from one experiment) r²SCAN puts the solute on the observed side of the core, as its size alone would, and in GaN it picks the dislocation that gathers more Al, but not the one that gathers more Mg. Binding energies in other hosts, and the charge levels, are unchecked."], "members": [{"member": "90° Shockley partial (Al core; double period)", "note": "Its charge is +1 at the core and +1 in the perfect crystal. Its record lists doubts.", "r²SCAN": 1.04, "HSE06": 0.92, "dielectric-dependent r²SCAN hybrid": 1.02}, {"member": "90° Shockley partial (As core; double period)", "note": "Its charge is −1 at the core and +1 in the perfect crystal. Its record lists doubts.", "dielectric-dependent r²SCAN hybrid": 1.0}, {"member": "30° Shockley partial (Al core)", "note": "Its charge is +1 at the core and +1 in the perfect crystal. Its record lists doubts.", "r²SCAN": 0.5, "dielectric-dependent r²SCAN hybrid": 0.5}, {"member": "30° Shockley partial (As core)", "note": "Its charge is −1 at the core and +1 in the perfect crystal. Its record lists doubts.", "r²SCAN": 1.34, "HSE06": 1.03, "dielectric-dependent r²SCAN hybrid": 1.27}, {"member": "perfect 60° dislocation (Al core)", "note": "Its charge is −1 at the core and +1 in the perfect crystal. Its record lists doubts.", "HSE06": 0.37, "dielectric-dependent r²SCAN hybrid": 0.55}, {"member": "perfect 60° dislocation (As core)", "note": "Its charge is +1 at the core and +1 in the perfect crystal. Its record lists doubts.", "r²SCAN": 1.26, "HSE06": 1.14, "dielectric-dependent r²SCAN hybrid": 1.24}]}]}